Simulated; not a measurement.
{"formula": "HfTiS4", "space_group": "P2/m", "property": "dielectric response", "method": {"name": "r²SCAN perturbation theory for the field, and r²SCAN+rVV10 finite displacements for the vibrations, at 0 K", "program": "dft", "known_error": "In our tests against measurements, in r²SCAN, electronic permittivities over 5, in transition metals' compounds, were typically 16% too high (12 crystals), and static ones over 40 were from 6 to 130% too high, the largest worst (8, mostly measured at room temperature)."}, "notes": ["In our tests on crystals that have gaps under 1.5 eV and no Pb or Bi, the electronic permittivity was up to 40% off.", "The indices and the reflectance, at normal incidence, hold well below the gap and above the vibrations, and the polarisability is by Clausius and Mossotti's relation. A single permittivity is a mean over directions, and the single index and the reflectance follow from the mean electronic permittivity. The principal indices are listed lowest first, and the birefringence is their spread.", "Tensors have x along a and y in the plane of a and b, and a Born tensor is that of the atom at its site's listed position, with a row for each direction of the field. An element's sites are numbered in the structure's order.", "The listed frequencies are harmonic, at Γ and transverse, with each degenerate set given once. Stability away from Γ wasn't calculated.", "The values leave out spin–orbit coupling."], "caution": "Some of these results are doubtful; see the notes after them.", "structure": {"cell": {"a": 6.107, "b": 3.527, "c": 5.803, "beta": 90.07}, "sites": [["Hf", "1a", 0, 0, 0], ["Ti", "1e", 0.5, 0.5, 0], ["S", "2m", 0.344, 0, 0.2415], ["S", "2n", 0.1769, 0.5, 0.7517]], "relaxed_in": "r²SCAN+rVV10", "starting_structure": "a calculated one from the Alexandria database"}, "values": {"static_permittivity": 160, "electronic_permittivity": 10.8, "ionic_permittivity": 149, "refractive_index": 3.29, "principal_refractive_indices": [2.496, 3.599, 3.648], "birefringence": 1.153, "reflectance_below_the_gap": 0.285, "electronic_polarisability_Å3_per_formula_unit": 22.9, "static_permittivity_tensor": [[71.6, 0, 0.96], [0, 400, 0], [0.96, 0, 7.13]], "electronic_permittivity_tensor": [[13.0, 0, 0.05], [0, 13.3, 0], [0.05, 0, 6.23]], "born_charges_e": [{"site": "Hf", "mean": 5.15, "tensor": [[7.62, 0, -0.58], [0, 6.18, 0], [-0.18, 0, 1.66]]}, {"site": "Ti", "mean": 5.78, "tensor": [[6.78, 0, 0.52], [0, 8.34, 0], [0.2, 0, 2.22]]}, {"site": "S1", "mean": -2.83, "tensor": [[-3.38, 0, 0.05], [0, -4.15, 0], [0.12, 0, -0.97]]}, {"site": "S2", "mean": -2.64, "tensor": [[-3.82, 0, -0.02], [0, -3.12, 0], [-0.13, 0, -0.97]]}], "infrared_active_frequencies_cm-1": [46, 76, 123, 131, 205, 217, 282, 335, 345], "permittivity_that_each_adds": [118, 1.86, 9.92, 15.3, 2.16, 0.92, 0.13, 0.13, 0.21], "other_optical_frequencies_cm-1": [230, 249, 269, 291, 325, 350], "highest_polar_longitudinal_frequency_cm-1": 364}, "ground_state": {"method": "r²SCAN+rVV10", "program": "dft", "energy_above_hull_meV_per_atom": 18, "magnetic_order": "none"}, "notes_on_the_results": {"notes": ["Light that passes straight through the layers has indices of 3.599 and 3.648, which differ by 0.049. The least direct gap is only 0.71 eV in r²SCAN+rVV10, whose gaps are usually too narrow, so the electronic permittivity and the figures that grow with it may be too large. In our tests r²SCAN's ε∞ was 7% above measurement in GaAs, but 29% in Cu₂O, whose band edge has d states.", "For a field straight across the layers the static permittivity is 7.13. Of the 149 that the ions add to the mean permittivity, 118 comes from the vibration at 46 cm⁻¹ (kinetic energy 82% Ti and 12% S) and 15.3 from that at 131 cm⁻¹ (63% S and 35% Hf). The polar vibrations' mean frequency, weighted by what each adds and taken over inverse squares, is 50 cm⁻¹.", "The lowest optical vibration's kinetic energy is 82% Ti and 12% S, and the highest one's 100% S.", "The structure's symmetry forbids piezoelectricity.", "The remaining notes are on the crystal's structure and ground state.", "At its size, the gap in r²SCAN+rVV10 is typically 20 to 40% too narrow, by our tests, and can be under half the real one."]}, "run_times": {"this_property": ["r²SCAN+rVV10 finite-difference Γ-point phonons with their ground state, 2 runs (6 atoms): 55 s (288 k-points) and 4.3 min (1,176 k-points) on 16 vCPUs (Intel Xeon).", "r²SCAN DFPT permittivity and Born charges with their ground state (6 atoms, 288 k-points, 1,440-point k-mesh for the density and further k-points of its own for the field's response): 90 s on 16 vCPUs (Intel Xeon).", "Together these used 1.8 vCPU-hours."]}}